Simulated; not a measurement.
{"formula": "NaCrVSe4", "space_group": "Pm", "property": "band gap", "method": {"name": "HSE06, without phonons or spin–orbit coupling", "program": "dft", "known_error": "In our tests on 44 magnetic insulators of 3d metals, HSE06 missed the measured gap, mostly an edge of absorption, by 0.7 eV on average, and was usually too wide."}, "notes": ["The least direct gap is taken within one spin.", "HSE06 can open a false gap in a magnetic chalcogenide, pnictide or intermetallic compound of V, Cr, Fe, Co or Ni that is really a metal, or make a real gap far too wide: in one of our tests three times the measured one.", "Coordinates of k are in the reciprocal axes of the conventional cell.", "The remaining notes are on the crystal's structure and ground state.", "r²SCAN can choose the wrong magnetic order, or give one to a crystal that really has none."], "caution": "The crystal's structure or ground state is in some doubt; see the notes after the results.", "values": {"band_gap_eV": 0.57, "gap_type": "indirect", "valence_top_at": "zone-boundary point k = (0, 0, 0.5)", "conduction_bottom_at": "zone-boundary point k = (0.5, 0.5, 0)", "least_direct_gap_eV": 0.95, "least_direct_gap_at": "zone-boundary point k = (0, 0, 0.5)"}, "structure": {"cell": {"a": 6.148, "b": 3.633, "c": 7.675, "beta": 110.05}, "sites": [["Na", "1a", 0, 0, 0], ["Cr", "1a", 0.1531, 0, 0.4937], ["V", "1b", 0.7022, 0.5, 0.4952], ["Se", "1a", 0.58, 0, 0.6748], ["Se", "1a", 0.7381, 0, 0.2785], ["Se", "1b", 0.0973, 0.5, 0.7093], ["Se", "1b", 0.2524, 0.5, 0.3065]], "relaxed_in": "r²SCAN", "starting_structure": "a calculated one, made by putting other elements into a structure from the Materials Project or the Crystallography Open Database and relaxing it with the learned potential PET-OMat"}, "ground_state": {"method": "r²SCAN", "program": "dft", "energy_above_hull_meV_per_atom": 32, "band_gap_eV": 0.07, "magnetic_order": "ferromagnetic", "kind_of_order_is_decided_in_this_method": false}, "notes_on_the_results": {"notes": ["Both edges belong to the majority spin.", "The remaining notes are on the crystal's structure and ground state.", "The magnetic order is undecided, since the lowest states are too close to rank with confidence.", "Calculated moments can open a gap as narrow as this crystal's in one that is really a metal, as r²SCAN's do in TaSe₂, though a real gap may also be wider."]}, "run_times": {"this_property": ["HSE06 single point with band energies, 5 runs (7 atoms, 50 k-points, spin-polarised): from 28 s (bands at 10 k-points) to 59 s (bands at 11 k-points) on 16 vCPUs, summing to 3.5 min.", "PBEsol+U single point, 6 runs (7 atoms, 18 k-points, spin-polarised): 4 to 19 s each on 4 vCPUs, summing to 67 s.", "PBEsol+U search for the lowest filling of the orbitals (7 atoms, 18 k-points, spin-polarised, light settings): 14 s on 4 vCPUs (AMD EPYC).", "Together these used 61 vCPU-minutes."]}}